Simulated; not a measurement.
{"formula": "Pt2VAl", "space_group": "P4/mmm", "property": "Bader charges", "method": {"name": "r²SCAN, with Bader's analysis of the density", "program": "our DFT code", "known_error": "In our tests on over 100 crystals, our DFT code's and VASP's mean charges of an element differed by 0.01 e in the median, and by about 0.3 e at most, in perchlorates, where our DFT code's match a calculation with all the electrons."}, "notes": ["A Bader charge is not an oxidation state: in a salt it's usually smaller, and in an alloy it also counts how the atoms share the space.", "Our own script averages the atoms' charges, and gives any maximum of the density on a bond between two like atoms of a non-metal or metalloid to those atoms.", "Electrons between the atoms, as in an electride, count as an atom's unless the density has a maximum there.", "The values leave out spin–orbit coupling.", "The remaining notes are on the crystal's structure and ground state.", "r²SCAN can give a metal moments that are too large, or that the real one lacks, and can choose the wrong order."], "values": {"mean_charges_e": {"Pt": -1.65, "V": 1.11, "Al": 2.2}, "mean_basin_volumes_Å3": {"Pt": 21.3, "V": 10.6, "Al": 4.6}}, "structure": {"cell": {"a": 2.818, "c": 7.279}, "sites": [["Pt", "2g", 0, 0, 0.2686], ["V", "1c", 0.5, 0.5, 0], ["Al", "1d", 0.5, 0.5, 0.5]], "relaxed_in": "r²SCAN", "starting_structure": "a calculated one from the Alexandria database"}, "ground_state": {"method": "r²SCAN", "program": "our DFT code", "energy_above_hull_meV_per_atom": 31, "magnetic_order": "antiferromagnetic"}, "run_times": {"this_property": ["Our DFT code, r²SCAN single point with Bader charges (8 atoms, 810 k-points, spin-polarised): 34 s on 4 vCPUs (Intel Xeon)."]}}